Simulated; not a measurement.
{"title": "On fluorinated α-Al₂O₃(0001), with 15.3 F per nm², one Al atom takes 1 py", "sort": "ligand addition", "process": "A model of a step in thermal atomic layer etching. Materials and reagents are varied systematically, so this pair needn't be a known or workable etch.", "surface": "fluorinated α-Al₂O₃(0001), with 15.3 F per nm². The reacting atom is one of the top Al atoms, chosen for its bonds to F. It starts with 3 O and 3 F as neighbours, of which no F is terminal.", "notation": "Each energy is that of its equation's right side less the left, so it's negative where energy is released. What isn't in square brackets is a gas. py is pyridine.", "series": [{"series": "On fluorides and fluorinated surfaces, a metal atom takes 1 py", "what_changes": "the surface", "here": "fluorinated α-Al₂O₃(0001), with 15.3 F per nm²"}, {"series": "On surfaces of Al₂O₃ that end in a halide, a metal atom takes 1 py", "what_changes": "the face or the site", "here": "fluorinated α-Al₂O₃(0001), with 15.3 F per nm²"}, {"series": "On fluorinated α-Al₂O₃(0001), with 15.3 F per nm², one Al atom takes 1 of a neutral base", "what_changes": "the ligand", "here": "py"}, {"series": "On fluorinated α-Al₂O₃(0001), with 15.3 F per nm², one Al atom takes one py after another", "what_changes": "their number", "here": 1}], "method": {"slab": "The slab was cut from the bulk crystal, with 4 Al–O₃–Al layers, of which the lowest is held. Each outer Al and its three O were replaced by three F. Its back has the same ending, which is held too. For this record DFT relaxed all but the 28 held atoms of the slab's 126 (Al₄₂O₄₂F₄₂), in a periodic cell of 12.58 by 12.58 Å at 120° (1.37 nm²) that is 25 Å high.", "dft": "Plane-wave PAW DFT in our DFT code, with a cutoff of 570 eV (around which the plane waves fade out), the Γ point alone, Gaussian smearing of 0.02 eV and a dipole correction. Each gas is one molecule in a box, at the same cutoff. Structures were converged on r²SCAN+rVV10's own forces, to 0.03 eV/Å unless a doubt says otherwise, by our optimiser, in which a learned potential only chooses the next point. Each energy is then a single point with a search for lower electronic states, magnetic ones included. The values in HSE06-D3(BJ), rev-vdW-DF2, RPBE and ωB97M-V are such single points on r²SCAN+rVV10's structures, and not those methods' own minima or saddles. RPBE has no dispersion term, so can put a state that dispersion binds, as it does a large adsorbed molecule, far too high.", "search": "Each changed surface was searched with the potential PET-MAD-S 1.6, learned from r²SCAN without spin, with D3(BJ) added, in 480 relaxations from random starts, short hot dynamics, ligands placed anew and hops of anions. Only forms in which every ligand is whole and bonded to the reacting atom, and no other metal atom has moved by over 1.6 Å, were counted. Those counts include a deeper search, from new starts and with more moves of anions, for the surface without its Al atom and 3 F. The vacancy was also searched without the limit on moves, which gained 0.1 eV at most. Molecules' shapes and spins were searched with the learned potential OrbMol-v2. DFT relaxed the lowest one or few of each, and its own lowest is given. A lower form may exist."}, "known_errors": ["This sort of step hasn't been checked against measurements on surfaces.", "A search with twice the effort and another seed led DFT to a form of one of the changed surfaces over 0.1 eV lower in 11 of 46 repeated cases (by up to 1.33 eV). Those repeats were made without any deeper search. On halides, slabs with 1.5 to 2.1 times the atoms changed 12 cases' energies by 0.076 eV on average (2.1% of their mean size), and by at most 0.22. VASP, on the same structures and where it found the same total moments, changed 26 cases' energies by 0.035 eV on average (1.3% of their mean size), and by at most 0.18. A finer k-mesh changed 24 cases' energies by 0.007 eV on average (0.2% of their mean size), and by at most 0.08.", "With two or more ligands on the atom, one search alone can miss a far lower form. ", "Molecules and crystals passed our check of the changes between like cases, against measured or tabulated enthalpies, which include the vibrations that these energies lack. r²SCAN+rVV10's mean errors, with their shares of the enthalpies' mean size, were 0.17 eV (5%) for 19 sublimations of halides, 0.10 eV (9%) for 13 gaseous dimers and adducts, 0.31 eV (33%) for 9 gas reactions that each exchange two to four F for Cl (half of it from InF₃ alone) and 0.33 eV (35%) for 4 reactions that form gaseous acetylacetonates. In the first two groups its values mostly lie above the enthalpies. On r²SCAN+rVV10's structures the four shares were 4, 8, 50 and 52% in HSE06-D3(BJ); 11, 10, 39 and 46% in rev-vdW-DF2; 43, 42, 41 and 53% in RPBE; 4, 5, 35 and 24% in ωB97M-V.", "Energies are electronic ones, extrapolated to no smearing, with no zero-point, thermal or entropy terms and no spin–orbit coupling. They hold for this slab and coverage, and the slab's size wasn't varied for this case.", "These are differences between minima. No barrier was calculated, nor any decomposition of the ligands, and each gas is the one written molecule, though some would condense or form larger ones."], "doubts": ["Its metal atoms are sixfold, under a closed layer of bridging F, so it's probably far less reactive than a rough fluorinated surface."], "values": [{"quantity": "energy for the atom to leave as its plain halide", "definition": "[the starting surface] → [the surface without its Al atom and 3 F] + AlF₃", "eV": {"r²SCAN+rVV10": 4.86, "HSE06-D3(BJ)": 4.6, "rev-vdW-DF2": 4.01, "RPBE": 2.45, "ωB97M-V": 4.67}, "agreement": "The 4 methods with dispersion agree on the sign, and span 0.85 eV, or 17% of r²SCAN+rVV10's value. RPBE, without dispersion, has the same sign as r²SCAN+rVV10."}, {"quantity": "energy of the whole removal from this site", "definition": "[the starting surface] + pyridine → [the surface without its Al atom and 3 F] + AlF₃(py)", "eV": {"r²SCAN+rVV10": 2.85, "HSE06-D3(BJ)": 2.67, "rev-vdW-DF2": 2.17, "RPBE": 0.91, "ωB97M-V": 2.74}, "agreement": "The 4 methods with dispersion agree on the sign, and span 0.68 eV, or 24% of r²SCAN+rVV10's value. RPBE, without dispersion, has the same sign as r²SCAN+rVV10."}], "notes": ["In 144 relaxations, from the site as it was prepared, the potential found no minimum for the Al atom with 1 py on it, or for a state on the way to it. Most often a ligand was no longer bonded to the reacting atom. So the values that need it aren't given."], "states": {"about": "All of these are r²SCAN+rVV10's, unless a key names another method. An atom's number is its place in the cell, and a bonded neighbour is any atom within about 1.3 times the sum of the covalent radii. A slab's gap and edges are those of the whole thin slab at its k-points, surface states and underside included, so they aren't the material's own. Where a molecule has no bound empty level, its LUMO is a state of its box. The dipole is the whole cell's, and is positive where its positive end is on top. Numbers differ from state to state. Positions are those of the reacting atom, its ligands and their bonded neighbours, or of the atoms around a vacancy, with the vacuum along +z.", "each": [{"state": "the starting surface", "formula": "Al₄₂O₄₂F₄₂", "bonded_neighbours_Å": {"Al104": "F113 1.76, F116 1.76, F120 1.76, O79 1.92, O74 1.92, O73 1.92"}, "bonds_that_tie_it_to_the_surface_Å": {"Al104": [1.76, 1.76, 1.76, 1.92, 1.92, 1.92]}, "bader_charges_e": {"Al104": 2.62}, "gap_eV": {"r²SCAN+rVV10": 7.71, "HSE06-D3(BJ)": 8.7}, "band_edges_from_the_vacuum_eV": {"r²SCAN+rVV10": {"highest_filled": -9.32, "lowest_empty": -1.61}, "HSE06-D3(BJ)": {"highest_filled": -10.19, "lowest_empty": -1.5}}, "dipole_e_Å": -0.04, "positions_Å": "O73 1.11 0.96 10.24; O74 0.28 -1.44 10.24; O79 -1.39 0.48 10.24; Al104 0.00 0.00 11.48; F113 1.52 -0.31 12.31; F116 -1.03 -1.15 12.31; F120 -0.49 1.47 12.31"}, {"state": "pyridine", "formula": "C₅H₅N", "bader_charges_e": {"N1": -1.24}}, {"state": "the surface without its Al atom and 3 F", "formula": "Al₄₁O₄₂F₃₉", "bonded_neighbours_Å": {"O74": "Al96 1.75, Al70 1.79, Al62 1.88", "O79": "Al92 1.75, Al69 1.79, Al62 1.88", "O73": "Al95 1.75, Al67 1.79, Al62 1.88", "Al96": "O74 1.75, O78 1.82, O83 1.86, F112 1.85, F118 1.86", "Al92": "O79 1.75, O76 1.82, O82 1.86, F106 1.85, F116 1.86", "Al95": "O73 1.75, O81 1.82, O88 1.86, F115 1.85, F111 1.86", "F116": "Al103 1.78, Al92 1.86", "F111": "Al99 1.78, Al95 1.86"}, "gap_eV": {"r²SCAN+rVV10": 6.72, "HSE06-D3(BJ)": 7.78}, "dipole_e_Å": 0.28, "positions_Å": "O73 7.45 11.89 10.23; O74 6.58 9.39 10.23; O79 4.84 11.39 10.23; Al92 4.46 12.93 10.98; Al95 8.96 11.46 10.98; Al96 5.44 8.29 10.98; F111 8.82 12.80 12.26; F116 3.37 12.13 12.26"}, {"state": "AlF₃(py)", "formula": "AlC₅H₅NF₃", "bonded_neighbours_Å": {"Al1": "F3 1.66, F2 1.66, F4 1.66, N5 1.96"}, "bader_charges_e": {"Al1": 2.6, "F2": -0.88, "F3": -0.89, "F4": -0.88, "N5": -1.46}, "homo_lumo_gap_eV": {"r²SCAN+rVV10": 4.94, "HSE06-D3(BJ)": 5.73}, "positions_Å": "Al1 7.55 10.68 7.07; F2 8.73 11.15 6.01; F3 6.24 9.94 6.37; F4 7.18 11.69 8.33; N5 8.46 9.22 8.02; C6 9.39 8.49 7.39; C7 10.02 7.43 8.02; C8 9.68 7.12 9.33; C9 8.72 7.89 9.98; C10 8.13 8.94 9.29; H11 9.62 8.78 6.38; H12 10.77 6.86 7.48; H13 10.16 6.30 9.84; H14 8.44 7.69 11.00; H15 7.39 9.58 9.74"}, {"state": "AlF₃", "formula": "AlF₃", "bonded_neighbours_Å": {"Al1": "F4 1.63, F3 1.63, F2 1.63"}, "bader_charges_e": {"Al1": 2.6, "F4": -0.87}}]}, "run_times": ["r²SCAN+rVV10 relaxation in our DFT code, with the learned potential PET-MAD choosing the steps, 3 runs (122 to 126 atoms): 31 to 53 s each on 16 vCPUs (AMD EPYC).", "r²SCAN+rVV10 single point in our DFT code, with a search for lower electronic states, 3 runs (122 to 126 atoms): 44 to 105 s each on 16 vCPUs (AMD EPYC, Intel Xeon).", "search for low forms with the learned potential PET-MAD and D3(BJ), 5 runs (122 to 126 atoms): 1,631 to 4,270 s each on 16 vCPUs (AMD EPYC, Intel Xeon).", "search for low forms with the learned potential PET-MAD and D3(BJ) (126 atoms): 1,660 s on 32 vCPUs (Intel Xeon).", "rev-vdW-DF2 single point in our DFT code, with a search for lower electronic states, 3 runs (122 to 126 atoms): 33 to 85 s each on 16 vCPUs (AMD EPYC, Intel Xeon).", "RPBE single point in our DFT code, with a search for lower electronic states, 3 runs (122 to 126 atoms): 27 to 36 s each on 16 vCPUs (AMD EPYC).", "HSE06-D3(BJ) single point in our DFT code, with a search for lower electronic states, 3 runs (122 to 126 atoms): 11 to 13 s each on one H200.", "ωB97M-V single point in our DFT code, with a search for lower electronic states, 3 runs (122 to 126 atoms): 25 to 26 s each on one H200.", "search for a molecule's low forms with the learned potential OrbMol-v2, 3 runs (4 to 15 atoms): 21 to 45 s each on 8 vCPUs (AMD EPYC, Intel Xeon).", "r²SCAN+rVV10 relaxation of a molecule in our DFT code, with the learned potential OrbMol-v2 choosing the steps, 3 runs (4 to 15 atoms): 13 to 208 s each on 16 vCPUs (AMD EPYC).", "r²SCAN+rVV10 single point of a molecule in our DFT code, with a search for lower electronic states, 3 runs (4 to 15 atoms): 29 to 162 s each on 8 vCPUs (AMD EPYC).", "rev-vdW-DF2 single point of a molecule in our DFT code, with a search for lower electronic states, 3 runs (4 to 15 atoms): 18 to 45 s each on 8 vCPUs (AMD EPYC).", "RPBE single point of a molecule in our DFT code, with a search for lower electronic states, 3 runs (4 to 15 atoms): 10 to 27 s each on 8 vCPUs (AMD EPYC).", "HSE06-D3(BJ) single point of a molecule in our DFT code, with a search for lower electronic states, 2 runs (4 to 11 atoms): 20 to 37 s each on 8 vCPUs (AMD EPYC).", "ωB97M-V single point of a molecule in our DFT code, with a search for lower electronic states, 2 runs (4 to 11 atoms): 63 to 92 s each on 8 vCPUs (AMD EPYC).", "HSE06-D3(BJ) single point of a molecule in our DFT code, with a search for lower electronic states (15 atoms): 14 s on one H100.", "ωB97M-V single point of a molecule in our DFT code, with a search for lower electronic states (15 atoms): 16 s on one H200."]}